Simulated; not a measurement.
{"formula": "Ba3SrO4", "space_group": "Cmmm", "property": "point defect", "of": {"defect": "O vacancy", "site": ["O", "4i", 0, 0.2559, 0]}, "method": {"name": "HSE06 supercell at one k-point, with the atoms held where r²SCAN left them after a search in PBEsol, and corrected for its size", "program": "VASP 6.6.1, with our DFT code for the band gap and the permittivities, and pydefect 0.10.1 for the correction", "known_error": "Seven anion vacancies' levels were 0.5 eV from measured ones on average."}, "notes": ["The remaining notes are on the crystal's structure and ground state.", "The gap in r²SCAN is typically 20 to 30% too narrow, by our tests."], "caution": "Some of these results are doubtful; see the notes after them.", "values": {"host_band_gap_eV": 3.4, "stable_charges": [2, 1, 0], "further_charges_may_be_stable": true, "transition_levels": [{"charges": "+2/+1", "above_valence_band_eV": 2.33, "below_conduction_band_eV": 1.07}, {"charges": "+1/0", "above_valence_band_eV": null, "below_conduction_band_eV": null}]}, "structure": {"cell": {"a": 7.719, "b": 10.903, "c": 3.853}, "sites": [["Ba", "2a", 0, 0, 0], ["Ba", "4f", 0.25, 0.25, 0.5], ["Sr", "2b", 0.5, 0, 0], ["O", "4h", 0.2595, 0, 0.5], ["O", "4i", 0, 0.2559, 0]], "relaxed_in": "r²SCAN", "starting_structure": "a calculated one from the Alexandria database"}, "ground_state": {"method": "r²SCAN", "program": "our DFT code", "energy_above_hull_meV_per_atom": 24, "magnetic_order": "none"}, "notes_on_the_results": {"notes": ["Charges from +2 to 0 were calculated, in a supercell of 48 atoms whose images lie 10.2 Å apart. There, at one mean-value k-point, away from Γ, VASP relaxed six defect structures with PBEsol, and then, with r²SCAN, the best at each charge that the defect held. A relaxation stops, often at its first step in the second functional, once it is predicted to gain under 4 meV more in the first or 8 meV in the second, and that gain is counted. One that runs out of steps may have up to 50 meV left. The size correction (after Kumagai and Oba) uses a static permittivity of 49 to 64 by axis. Of two sites it is on the one that is lowest at a charge of +2, by 0.19 eV in PBEsol. Its other charges were started only there, and on another site its levels may differ.", "VASP then ran HSE06 on three of the defect's structures and on the perfect cell, with the atoms held. Those are the states that were stable in r²SCAN or might become so, and the hybrid hasn't tested any other charge. The valence-band top is the perfect cell's highest level, moved by r²SCAN's step from its k-point to the true top, and the gap of 3.4 eV is HSE06's by our DFT code.", "As the Fermi level rises through the gap, the defect's charge goes from +2 to +1, then 0. (+2/+1) lies 2.33 eV above the valence-band top and 1.07 eV below the conduction-band bottom. (+1/0) isn't settled: at a charge of 0, a further electron may well be held like the one before it, but this method can't show by how much. It isn't known whether the defect can turn negative.", "Counting from the valence-band top, the study from r²SCAN's energies, in the same gap, has (+2/+1) at 2.40 eV; (+1/0) not settled.", "At a charge of +2, its nearest Sr (at first 2.66 Å away) moves about 0.3 Å outwards, and its 5 nearest Ba (at first 2.73 to 2.79 Å away) move about 0.15 Å outwards. At a charge of +1, with one unpaired electron and 85% of the atoms' spin on five Ba, one Sr and one O, its nearest Sr (at first 2.66 Å away) moves about 0.15 Å outwards, and its 5 nearest Ba (at first 2.73 to 2.79 Å away) move about 0.1 Å outwards.", "These further numbers aren't settled. By HSE06's own states, at +2, +1 and 0, (+1/0) lies 0.31 eV inside the conduction band. The energy of so spread an electron depends on the cell. At its one k-point, the perfect crystal's lowest empty level lies 0.34 eV above the conduction-band bottom, and the electron gains up to 0.13 eV by exchange with itself.", "HSE06 often makes so wide a gap too narrow, by a few tenths of an eV or, in the widest, by over 2 eV, so levels may lie further from one edge or both than is given, and one just inside the true gap may be missed."]}, "run_times": {"this_property": ["Our DFT code, r²SCAN single point (8 atoms, 54 k-points): 5 s on 4 vCPUs (AMD EPYC).", "Our DFT code, HSE06 single point with band energies (8 atoms, 54 k-points, bands at 1 k-point): 27 s on 16 vCPUs (AMD EPYC).", "Our DFT code, r²SCAN single point with band energies (8 atoms, 128 k-points, bands at 4 k-points): 7 s on 4 vCPUs (AMD EPYC).", "Our DFT code, r²SCAN DFPT Γ-point phonons, permittivity and Born charges with their ground state (8 atoms, 96 k-points, further k-points of its own for the field's response): 20 s on 16 vCPUs (AMD EPYC).", "pydefect, finite-size charge corrections, 8 runs: 2 to 3 s each on 4 vCPUs (AMD EPYC), summing to 22 s.", "Its runs, timed or not, include those on the perfect crystal, and the semilocal search for the defect's structures."]}}